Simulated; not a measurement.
{"formula": "LiBa2CuP2", "space_group": "P-6m2", "property": "refractive index and optical absorption", "method": {"name": "r²SCAN by independent particles, moved to HSE06's gap, without excitons, local fields, phonons or spin–orbit coupling", "program": "dft", "known_error": "In our tests on 54 crystals with direct gaps over 1.2 eV, it missed the refractive index measured below the gap by 3% on average, while Abbe numbers were about a quarter too high, and absorption near the edge was often only half the measured."}, "notes": ["The onsets share the error of HSE06's gap. In our tests on 80 compounds of Cu or Ag, HSE06 missed the measured gap by 0.35 eV on average, and was usually too narrow."], "values": {"refractive_index_at_long_wavelengths": 3.0, "electronic_permittivity": 9.0, "refractive_index_at_589_nm": 4.08, "refractive_index_at_589_nm_by_polarisation": {"across c": 4.24, "along c": 3.74}, "birefringence_at_long_wavelengths": 0.149, "birefringence_at_589_nm": 0.502, "abbe_number": null, "onset_of_direct_absorption_at_1_per_μm_eV": 1.66, "onset_above_band_gap_eV": 0.67, "onset_of_direct_absorption_at_10_per_μm_eV": 2.02, "direct_absorption_at_589_nm_per_μm": 14, "efficiency_of_an_ideal_solar_cell_0.5_μm_thick_by_direct_absorption_percent": 15.4}, "structure": {"cell": {"a": 4.338, "c": 8.966}, "sites": [["Li", "1a", 0, 0, 0], ["Ba", "2h", "1/3", "2/3", 0.2504], ["Cu", "1f", "2/3", "1/3", 0.5], ["P", "1b", 0, 0, 0.5], ["P", "1e", "2/3", "1/3", 0]], "relaxed_in": "r²SCAN", "starting_structure": "a calculated one from the Open Quantum Materials Database"}, "ground_state": {"method": "r²SCAN", "program": "dft", "energy_above_hull_meV_per_atom": 22, "magnetic_order": "none"}, "notes_on_the_results": {"notes": ["Every transition is moved up by 0.33 eV, which makes the least direct gap 1.19 eV, as in HSE06. The band gap in HSE06 is 0.99 eV, and without phonons nothing is absorbed between the two.", "The transition across r²SCAN's least direct gap, at Γ, is weak: its Kane energy 2|p|²/m is 0.05 eV, as a mean over polarisations (0.08 across c and 0.00 along c). That is summed over the 2 transitions within about 0.03 eV of the lowest. The first transition at that point whose mean Kane energy is 1 eV or more lies 0.54 eV higher.", "Direct absorption that is under 1 per μm, but can still matter in a thick piece, begins at the least direct gap of 1.19 eV.", "Some polarisation reaches 1 per μm at 1.65 eV, and at 1.80 eV all of them do, a spread of 0.15 eV. By axis, it is first reached at 1.65 eV across c and 1.80 eV along c.", "Up to 8 eV, the mean ε₂, smoothed by 0.1 eV, has peaks of 11 at 2.7 eV and 9.9 at 5.9 eV.", "Light of 589 nm lies above the direct gap, so the index there is the real part of a complex one, which we haven't tested and which can change fast with the wavelength. The mean index doesn't rise from 656 nm to 486, where it is 3.82 and 3.56, so it has no Abbe number.", "Sunlight (AM1.5G) offers 48.5 mA/cm² above the band gap of 0.99 eV, of which a film 500 nm thick on a mirror, with no reflection at its front, absorbs 24.3 by direct transitions. With only the radiative loss of a perfect absorber with that gap, a film's efficiency would be 15.4%.", "The remaining notes are on the crystal's structure and ground state.", "At its size, the gap in r²SCAN is typically 20 to 40% too narrow, by our tests, and can be under half the real one."]}, "run_times": {"this_property": ["HSE06 single point with band energies (6 atoms, 108 k-points, bands at 2 k-points): 8 s on 16 vCPUs (AMD EPYC).", "r²SCAN single point with independent-particle optics (6 atoms, 256 k-points, 64 bands, k·p interpolation between the k-points): 32 s on 4 vCPUs (Intel Xeon).", "r²SCAN single point with independent-particle optics (6 atoms, 256 k-points, 1 k-point for the optics, 20 empty bands): 18 s on 4 vCPUs (Intel Xeon).", "Together these used 5.5 vCPU-minutes."]}}